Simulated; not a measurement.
{"formula": "Ag2CdSiTe2Se2", "space_group": "Fmm2", "property": "Seebeck coefficient against doping and temperature", "of": {"carriers": "holes"}, "method": {"name": "Boltzmann equation at a constant relaxation time, on r²SCAN's bands with spin–orbit coupling and without rVV10", "program": "The DFT code and BoltzTraP2 26.3.1", "known_error": "In our tests on 18 doped crystals with gaps under 1 eV in r²SCAN, it missed 76 measured coefficients by 24 μV/K in the median, and nine in ten by under 100."}, "notes": ["BoltzTraP2 interpolated the bands from 311 k-points that symmetry leaves distinct, and misses further points near the edges by about 1 meV.", "The undoped values hang on the gap, and the coefficient above all on the assumption that electrons and holes have the same relaxation time. At 300 K they hold only for a perfect crystal, since a real one's defects can outnumber so few carriers.", "Each mass is that of one parabolic band with as many holes and the same conductivity or Seebeck coefficient. Those are of the holes alone, and count the undoped crystal's own among them.", "The values without an axis are for grains of all orientations side by side.", "While one sign of carrier conducts, the coefficient depends on how the relaxation time changes with energy, and not on its length. The second set of values has scattering in proportion to the density of states, which in doped crystals missed measurements by more, nearly always falling short, and sometimes had the wrong sign.", "Doping only moves the Fermi level in the static crystal's bands, which is crude at 10²¹ per cm³. Phonon drag and polarons are left out, and whether the crystal can be so doped or so heated isn't calculated.", "The remaining notes are on the crystal's structure and ground state.", "r²SCAN+rVV10 puts Cu's and Ag's filled d levels too high, so such a compound's gap is typically 0.6 to 1.1 eV too narrow, and can close."], "caution": "Some of these results are doubtful; see the notes after them.", "values": {"net_doping_per_cm3": [1e+18, 1e+19, 1e+20, 1e+21], "seebeck_coefficient_microvolt_per_K": {"300 K": [509, 317, 160, 54], "600 K": [399, 439, 255, 91], "900 K": [-100, 332, 300, 118]}, "seebeck_coefficient_with_scattering_by_density_of_states_microvolt_per_K": {"300 K": [415, 223, 70, 48], "600 K": [-389, 249, 163, 69], "900 K": [-250, -278, 163, 88]}, "seebeck_coefficient_by_axis_microvolt_per_K": {"a": {"300 K": [516, 323, 166, 56], "600 K": [525, 447, 260, 93], "900 K": [73, 418, 304, 118]}, "b": {"300 K": [484, 291, 131, 24], "600 K": [123, 389, 211, 62], "900 K": [-252, 88, 259, 107]}, "c": {"300 K": [490, 301, 162, 60], "600 K": [-45, 430, 263, 104], "900 K": [-280, 18, 307, 139]}}, "conductivity_over_relaxation_time_1e18_per_ohm_m_s": {"300 K": [0.047, 0.46, 4.4, 35], "600 K": [0.053, 0.4, 3.9, 33], "900 K": [0.37, 0.45, 3.5, 30]}, "conductivity_over_relaxation_time_by_axis_1e18_per_ohm_m_s": {"a": {"300 K": [0.11, 1.1, 11, 90], "600 K": [0.12, 0.99, 9.7, 85], "900 K": [0.55, 1.0, 8.9, 78]}, "b": {"300 K": [0.023, 0.22, 1.9, 7.7], "600 K": [0.026, 0.15, 1.3, 7.1], "900 K": [0.31, 0.19, 1.0, 6.6]}, "c": {"300 K": [0.0083, 0.08, 0.69, 6.1], "600 K": [0.017, 0.068, 0.65, 5.9], "900 K": [0.27, 0.13, 0.63, 5.8]}}, "undoped_seebeck_coefficient_microvolt_per_K": {"300 K": -479, "600 K": -232, "900 K": -156}, "undoped_seebeck_coefficient_with_scattering_by_density_of_states_microvolt_per_K": {"300 K": -746, "600 K": -364, "900 K": -234}, "undoped_seebeck_coefficient_by_axis_microvolt_per_K": {"a": {"300 K": -205, "600 K": -51, "900 K": -13}, "b": {"300 K": -639, "600 K": -355, "900 K": -264}, "c": {"300 K": -736, "600 K": -391, "900 K": -284}}, "undoped_conductivity_over_relaxation_time_1e18_per_ohm_m_s": {"300 K": 0.00024, "600 K": 0.055, "900 K": 0.42}, "undoped_conductivity_over_relaxation_time_by_axis_1e18_per_ohm_m_s": {"a": {"300 K": 0.00031, "600 K": 0.072, "900 K": 0.57}, "b": {"300 K": 0.00023, "600 K": 0.05, "900 K": 0.37}, "c": {"300 K": 0.00019, "600 K": 0.043, "900 K": 0.32}}, "undoped_carriers_of_each_sign_per_cm3": {"300 K": 890000000000000.0, "600 K": 2.3e+17, "900 K": 2.1e+18}, "fermi_level_below_the_valence_band_top_eV": {"300 K": [-0.08, -0.02, 0.06, 0.21], "600 K": [-0.23, -0.12, 0.01, 0.2], "900 K": [-0.34, -0.24, -0.05, 0.19]}, "conductivity_mass_in_electron_masses": {"300 K": [0.6, 0.61, 0.64, 0.81], "600 K": [0.7, 0.7, 0.72, 0.86], "900 K": [0.79, 0.79, 0.81, 0.93]}, "seebeck_mass_in_electron_masses": {"300 K": [1.1, 1.2, 1.5, 1.8], "600 K": [1.5, 1.6, 1.6, 1.6], "900 K": [1.6, 1.6, 1.6, 1.5]}, "highest_power_factor_over_relaxation_time_1e10_W_per_m_K2_s": {"300 K": 15, "600 K": 35, "900 K": 48}, "doping_at_that_power_factor_per_cm3": {"300 K": 4e+20, "600 K": 4e+20, "900 K": 5e+20}, "seebeck_coefficient_at_that_power_factor_microvolt_per_K": {"300 K": 98, "600 K": 150, "900 K": 169}, "with_a_coefficient_of_at_least_100_microvolt_per_K": {"highest_power_factor_over_relaxation_time_1e10_W_per_m_K2_s": {"300 K": 15}, "doping_at_that_power_factor_per_cm3": {"300 K": 4e+20}, "seebeck_coefficient_at_that_power_factor_microvolt_per_K": {"300 K": 101}}, "gap_of_these_bands_eV": 0.45}, "structure": {"cell": {"a": 8.439, "b": 8.712, "c": 12.215}, "sites": [["Ag", "8b", 0.25, 0.25, 0], ["Cd", "4a", 0, 0, 0.2311], ["Si", "4a", 0, 0, 0.7289], ["Te", "8c", 0, 0.2275, 0.8553], ["Se", "8d", 0.2205, 0, 0.6175]], "relaxed_in": "r²SCAN+rVV10", "starting_structure": "a calculated one from the Open Quantum Materials Database"}, "ground_state": {"method": "r²SCAN+rVV10", "program": "dft", "energy_above_hull_meV_per_atom": 70, "magnetic_order": "none"}, "notes_on_the_results": {"notes": ["The undoped crystal's own electrons and holes change the coefficient by 10 μV/K or more up to 10¹⁸ per cm³ at 600 K and up to 10¹⁹ at 900 K, and the second set's often at heavier doping and lower temperature too. Those values, of which some even have their sign reversed, hang on the gap, and on giving electrons and holes the same relaxation time. r²SCAN usually makes a gap too narrow. HSE06 gives these bands a gap of 0.91 eV.", "The bands have a gap of 0.45 eV, against a gap of 0.46 eV without spin–orbit coupling.", "Within 0.3 eV of their top, the valence bands have maxima at the zone-boundary point k = (1, 0, 0) (one valley) and at Γ (one valley, 0.07 eV lower). Here k is in the reciprocal axes of the conventional cell. Valleys with a barrier of under 15 meV between them count as one.", "The highest power factor is sought among the dopings of 10¹⁷ to 10²¹ per cm³ that give the coefficient the carriers' own sign, and leave the Fermi level within 0.5 eV of the gap. At 300 K its coefficient is under 100 μV/K in size, so the carriers' own conduction of heat would leave a poor thermoelectric."]}, "run_times": {"this_property": ["r²SCAN single point, 2 runs (8 atoms): 12 s (45 k-points) and 18 s (180 k-points) on 4 vCPUs (AMD EPYC).", "r²SCAN single point with band energies (8 atoms, 96 k-points, bands at 115 k-points): 15 s on 16 vCPUs (AMD EPYC).", "r²SCAN single point with band energies (8 atoms, 96 k-points, bands at 8 k-points): 12 s on 4 vCPUs (AMD EPYC).", "r²SCAN+SOC single point with band energies, 4 runs (8 atoms, 96 k-points): from 21 s (bands at 33 k-points) to 50 s (bands at 161 k-points) on 16 vCPUs (AMD EPYC), summing to 2.1 min.", "BoltzTraP2, band interpolation and Boltzmann transport (8 atoms, 10 bands, 311 irreducible k-points): 11 s on 4 vCPUs (AMD EPYC).", "BoltzTraP2, band interpolation and search for valleys (8 atoms, 10 bands, 311 irreducible k-points): 10 s on 4 vCPUs (AMD EPYC).", "Together these used 43 vCPU-minutes."]}}